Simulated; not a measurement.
{"series": "The step along [001] between (110) terraces, on the (210) faces of B2 crystals", "what_changes": "the crystal", "about": "These values are gathered from the members' own records, and the series may have further members that aren't given here. A pair of members is compared in the methods that have both. The methods disagree on it if two put it in opposite orders, each by more than any stated margin, and it's otherwise too close to tell if one is within that margin. Signs are counted likewise. A percentage is null where the mean size is within the margin. Agreement between methods doesn't show that they're right.", "quantities": [{"quantity": "the step's energy, in meV/Å, with its lowest ending and the chemical potentials midway", "methods_and_checks": ["Single points in VASP on PBEsol's structures, each stretched to the method's own bulk lattice, at 0 K and with no reconstruction. The slabs are about 18 Å thick, with 0.3 eV of smearing. The method missed our check against 13 measured step energies: r²SCAN+rVV10 was within 20% on Cu, Ag, Pt and Pb, but far off on TiN(111) and Nb(110). Its dipoles were 28% and 76% under two measured ones."], "members": [{"member": "NiAl", "r²SCAN+rVV10": 115.6, "PBEsol": 114.8, "RPBE": 116.5, "LDA": 109.7}, {"member": "RuAl", "note": "The energy is negative in r²SCAN+rVV10, PBEsol, RPBE and LDA, by which the unreconstructed terrace may be unstable against forming steps.", "r²SCAN+rVV10": -89.6, "PBEsol": -92.3, "RPBE": -72.5, "LDA": -104.9}], "agreement": {"margin": 3.0, "all methods": {"on_each_member's_sign": {"agree": 2, "disagree": 0}, "on_each_pair's_order": {"agree": 1, "disagree": 0}}, "PBEsol against r²SCAN+rVV10": {"on_each_member's_sign": {"agree": 2, "disagree": 0}, "on_each_pair's_order": {"agree": 1, "disagree": 0}, "mean_difference": -1.75, "mean_absolute_difference_as_percent_of_the_mean_size": 1.7, "mean_absolute_difference_in_changes_between_members_as_percent_of_their_mean_size": 0.9}, "RPBE against r²SCAN+rVV10": {"on_each_member's_sign": {"agree": 2, "disagree": 0}, "on_each_pair's_order": {"agree": 1, "disagree": 0}, "mean_difference": 9.0, "mean_absolute_difference_as_percent_of_the_mean_size": 8.8, "mean_absolute_difference_in_changes_between_members_as_percent_of_their_mean_size": 7.9}, "LDA against r²SCAN+rVV10": {"on_each_member's_sign": {"agree": 2, "disagree": 0}, "on_each_pair's_order": {"agree": 1, "disagree": 0}, "mean_difference": -10.6, "mean_absolute_difference_as_percent_of_the_mean_size": 10.3, "mean_absolute_difference_in_changes_between_members_as_percent_of_their_mean_size": 4.6}}}, {"quantity": "the step's dipole, in debye for each period, with its lowest ending and the chemical potentials midway", "methods_and_checks": ["Single points in VASP on PBEsol's structures, each stretched to the method's own bulk lattice, at 0 K and with no reconstruction. The slabs are about 18 Å thick, with 0.3 eV of smearing. The method missed our check against 13 measured step energies: r²SCAN+rVV10 was within 20% on Cu, Ag, Pt and Pb, but far off on TiN(111) and Nb(110). Its dipoles were 28% and 76% under two measured ones."], "members": [{"member": "NiAl", "r²SCAN+rVV10": 0.23, "PBEsol": 0.222, "RPBE": 0.2, "LDA": 0.228}, {"member": "RuAl", "note": "The energy is negative in r²SCAN+rVV10, PBEsol, RPBE and LDA, by which the unreconstructed terrace may be unstable against forming steps.", "r²SCAN+rVV10": 0.238, "PBEsol": 0.238, "RPBE": 0.224, "LDA": 0.246}], "agreement": {"margin": 0.02, "all methods": {"on_each_member's_sign": {"agree": 2, "disagree": 0}, "on_each_pair's_order": {"agree": 0, "disagree": 0, "too_close_to_tell": 1}}, "PBEsol against r²SCAN+rVV10": {"on_each_member's_sign": {"agree": 2, "disagree": 0}, "on_each_pair's_order": {"agree": 0, "disagree": 0, "too_close_to_tell": 1}, "mean_difference": -0.004, "mean_absolute_difference_as_percent_of_the_mean_size": 1.7, "mean_absolute_difference_in_changes_between_members_as_percent_of_their_mean_size": null}, "RPBE against r²SCAN+rVV10": {"on_each_member's_sign": {"agree": 2, "disagree": 0}, "on_each_pair's_order": {"agree": 0, "disagree": 0, "too_close_to_tell": 1}, "mean_difference": -0.022, "mean_absolute_difference_as_percent_of_the_mean_size": 9.4, "mean_absolute_difference_in_changes_between_members_as_percent_of_their_mean_size": null}, "LDA against r²SCAN+rVV10": {"on_each_member's_sign": {"agree": 2, "disagree": 0}, "on_each_pair's_order": {"agree": 0, "disagree": 0, "too_close_to_tell": 1}, "mean_difference": 0.003, "mean_absolute_difference_as_percent_of_the_mean_size": 2.1, "mean_absolute_difference_in_changes_between_members_as_percent_of_their_mean_size": null}}}]}